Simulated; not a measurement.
{"material": "amorphous SiO₂/largely crystalline HfO₂ with an oxide layer of 75% Zr and 25% Mg", "family": "dipole layers between amorphous silica and largely crystalline hafnia", "design": {"dopant": "Mg", "codopant": "Zr", "share": 75}, "added_cations_1e14_per_cm2": {"Mg": 1.81, "Zr": 5.44}, "method": "Learned potentials made this structure. NEP89 quenched the two films, and PET-MAD relaxed them, and then, with every mass set to 25 u, melted the middle of the stack at 5000 K, held it at 3200 K for 4.5 ps, cooled it to 1400 K in 9 ps and then to 100 K, and relaxed it. r²SCAN at 500 eV (PAW, Γ point, dipole correction) then relaxed it for up to 12 steps, towards 0.12 eV/Å. Atoms tagged 0 stayed where the potentials put them, and those tagged 2 moved as one body. The undoped stacks' and crystalline oxides' values were calculated beforehand in the DFT code, with the same PAW files. A threshold shift is the vacuum step of a blank, which is the same stack with a layer of HfO₂, less this stack's.", "check_against_measurements": "This method missed its check: for six elements, differences between mean shifts were 0.32 V off, where 0.25 was allowed and predicting no change gives 0.44. That supports a large change's direction, and not its size. The other quantities are unchecked. No measured shift was compared for Zr.", "limits": "There is no silicon channel, gate metal or fixed charge, and the layer was put at the interface by hand. The potentials have no explicit long-range electrostatics. PET-MAD's energies favour large dipoles more than r²SCAN's do, so it probably exaggerates differences between layers. The slab's free faces can set its gap. The melt's height is fixed by an assumed volume for each oxide, which the added thickness mostly repeats.", "note": "This is one small glass. Its step scatters from glass to glass by 0.6 to 1.2 V, depending on the layer, so only the mean of many is a prediction. A state's shares are as the DFT code divides it among the atoms, and another division would give other shares.", "zero_of_the_shifts": "The blank only adds HfO₂ to HfO₂, which should shift nothing, yet its vacuum step lies 0.26 ± 0.05 V from that of the stack with no layer, for an unknown cause. So the zero of these shifts is unsure by about that much, and those from the blank were mostly more negative than the measured ones. This layer's mean shift is negative from the blank and positive from the stack with no layer, so the calculation doesn't show which way it moves a threshold.", "threshold_shift_of_all_cells_V": {"mean": -0.092, "standard_error": 0.061, "cells": 128, "mean_from_the_stack_with_no_layer": 0.173}, "r2SCAN": {"vacuum_step_hafnia_less_silica_eV": -0.35, "slab_gap_eV": 3.89, "highest_filled_state_shares": {"O": 0.95, "Si": 0.0, "Hf": 0.05, "Zr": 0.0, "Mg": 0.0}, "lowest_empty_state_shares": {"O": 0.37, "Si": 0.01, "Hf": 0.13, "Zr": 0.48, "Mg": 0.0}, "threshold_shift_V": -1.268, "largest_force_left_eV_per_angstrom": 0.108, "dopants": {"Mg": {"effective_coordination_number": 3.91, "oxygen_bond_angstrom": 2.004, "share_of_its_oxygens_on_Si": 0.88, "share_of_its_oxygens_on_Hf": 0.38}, "Zr": {"effective_coordination_number": 5.51, "oxygen_bond_angstrom": 2.097, "share_of_its_oxygens_on_Si": 0.43, "share_of_its_oxygens_on_Hf": 0.57}}, "Si_O_Si_bridges": 38, "oxygens_on_one_Si": 21, "O_O_bonds": 0}, "structure_from_the_learned_potentials": {"cell_angstrom": [10.5, 10.5, 29.0], "elements": "O O O O O O Si Si O Si Si O Si Si O O O Si O O O O O Si O Si O O O O O O Si O O Si Si Si O Si O O O O Si O O O Si O O Si Si Si O Si O O O Si O Si O O O Si O O O Si O O O Hf O Hf O O Hf O O O O O Hf Hf O O O O O O Hf O Hf O O O O Hf O O O O O O Hf Hf Hf Hf O O Hf O O O Hf Hf O O O Hf O O O Hf Hf Hf O Hf O O O Hf Hf O O Hf O O O O O Hf Zr Mg Zr O O Mg Zr O O O O O O O Zr O Zr Zr O O O O", "tags": "0100101101011100000011111000011001011101100101010000111000100011111111112112211222121222121121121111222111121211222221222121222221211211121121111111111111111111111111", "positions_angstrom": [[6.141, 8.973, 7.395], [10.298, 6.503, 13.748], [9.391, 1.949, 9.155], [10.166, 5.298, 6.349], [0.991, 7.548, 9.879], [6.963, 2.756, 8.508], [8.333, 3.197, 9.288], [2.129, 9.516, 12.624], [1.742, 6.793, 5.577], [4.496, 9.74, 10.706], [8.683, 5.002, 6.955], [8.777, 0.366, 11.215], [8.634, 4.154, 12.16], [1.751, 7.0, 16.71], [5.403, 3.307, 6.55], [3.148, 7.397, 7.754], [1.824, 9.548, 8.078], [3.17, 6.574, 6.349], [3.683, 3.306, 8.528], [4.172, 9.455, 9.144], [4.229, 0.829, 10.837], [1.864, 8.646, 17.198], [5.859, 6.607, 15.172], [2.913, 3.78, 9.849], [6.023, 9.418, 11.168], [0.199, 6.823, 6.1], [8.494, 9.266, 6.671], [4.538, 7.1, 5.621], [6.724, 8.22, 5.1], [4.165, 4.411, 10.703], [2.253, 9.21, 14.196], [7.877, 6.436, 6.734], [0.592, 8.653, 8.665], [2.225, 2.576, 10.643], [10.077, 9.801, 9.149], [9.011, 0.42, 9.668], [2.139, 6.413, 10.375], [7.208, 9.157, 12.259], [7.638, 0.006, 8.909], [6.683, 7.979, 14.932], [3.14, 6.603, 17.665], [3.407, 5.007, 6.601], [8.854, 4.558, 8.529], [1.89, 5.014, 9.558], [5.357, 8.448, 6.038], [6.396, 9.232, 15.85], [4.016, 9.436, 6.38], [9.528, 5.321, 11.546], [8.147, 7.855, 5.889], [7.968, 3.675, 6.27], [6.979, 1.038, 6.562], [7.304, 10.127, 7.383], [3.84, 3.199, 14.092], [4.896, 5.708, 10.008], [7.47, 4.782, 13.218], [4.506, 4.257, 7.516], [0.11, 7.644, 7.501], [5.345, 5.358, 8.43], [6.365, 7.972, 13.284], [3.329, 9.028, 7.829], [9.567, 7.525, 5.121], [6.842, 2.643, 6.898], [7.971, 3.411, 10.866], [2.047, 0.644, 12.379], [3.437, 9.026, 11.745], [9.544, 6.897, 15.128], [3.695, 6.825, 10.14], [2.484, 6.299, 15.39], [5.998, 6.116, 11.103], [3.09, 1.623, 11.641], [1.729, 6.228, 11.923], [4.534, 4.717, 14.04], [10.295, 3.646, 23.898], [3.312, 9.492, 18.528], [3.531, 3.834, 16.878], [10.294, 10.336, 22.373], [5.044, 9.218, 22.086], [6.697, 5.291, 20.23], [4.926, 6.834, 19.722], [5.043, 6.496, 21.886], [5.044, 3.966, 22.076], [6.792, 3.647, 23.896], [5.01, 8.45, 18.267], [8.544, 9.221, 22.08], [4.88, 1.6, 19.855], [6.794, 5.085, 22.366], [10.296, 6.452, 23.838], [10.292, 1.203, 23.85], [5.944, 2.804, 18.633], [1.543, 9.216, 22.081], [0.027, 5.076, 20.122], [10.388, 0.251, 20.213], [1.543, 7.744, 23.47], [6.472, 0.174, 20.181], [0.962, 9.979, 15.527], [8.545, 3.971, 22.084], [1.927, 1.107, 15.851], [5.502, 5.862, 17.981], [3.316, 0.129, 20.248], [4.318, 5.541, 16.363], [5.052, 1.245, 21.889], [8.544, 6.498, 21.884], [3.291, 8.892, 23.9], [6.654, 7.906, 20.05], [3.38, 5.428, 20.241], [3.076, 8.001, 19.895], [6.935, 4.529, 18.356], [1.544, 2.497, 23.475], [10.131, 4.453, 18.179], [5.043, 7.745, 23.473], [1.646, 0.244, 18.358], [0.038, 7.798, 19.753], [10.296, 5.083, 22.367], [3.294, 6.449, 23.842], [1.548, 6.493, 21.884], [10.292, 8.893, 23.897], [3.294, 10.33, 22.372], [8.492, 7.134, 19.894], [6.793, 6.453, 23.841], [6.794, 8.894, 23.899], [8.545, 1.251, 21.889], [1.625, 1.589, 19.83], [1.546, 3.964, 22.08], [0.248, 7.585, 15.95], [3.295, 3.644, 23.897], [3.295, 5.082, 22.367], [8.543, 7.748, 23.468], [5.045, 2.499, 23.471], [3.296, 1.202, 23.841], [6.616, 9.608, 18.572], [1.54, 1.244, 21.892], [8.553, 5.841, 18.421], [8.733, 5.654, 15.695], [6.794, 10.336, 22.374], [5.89, 5.875, 13.074], [8.358, 8.038, 14.981], [7.565, 1.861, 15.216], [8.544, 2.498, 23.475], [4.694, 0.563, 18.03], [0.959, 2.918, 18.368], [6.798, 1.204, 23.849], [4.563, 2.169, 15.102], [9.817, 10.107, 16.817], [1.812, 2.942, 16.37], [8.191, 10.42, 15.549], [9.083, 1.084, 12.907], [10.411, 9.526, 18.692], [3.92, 2.559, 12.639], [0.012, 3.769, 16.029], [1.633, 5.499, 13.775], [1.725, 6.415, 19.733], [6.398, 4.016, 16.291], [7.252, 0.588, 17.302], [8.473, 8.813, 18.634], [9.236, 3.089, 13.261], [0.877, 5.971, 17.731], [8.402, 8.171, 11.767], [9.971, 0.198, 14.406], [10.152, 7.249, 11.828], [0.733, 8.888, 12.154], [8.518, 3.675, 15.396], [5.871, 2.029, 16.639], [3.251, 2.671, 19.931], [7.526, 10.24, 13.421], [2.278, 3.616, 14.411], [8.518, 3.409, 17.563]]}, "structure_after_r2SCAN": {"cell_angstrom": [10.5, 10.5, 29.0], "elements": "O O O O O O Si Si O Si Si O Si Si O O O Si O O O O O Si O Si O O O O O O Si O O Si Si Si O Si O O O O Si O O O Si O O Si Si Si O Si O O O Si O Si O O O Si O O O Si O O O Hf O Hf O O Hf O O O O O Hf Hf O O O O O O Hf O Hf O O O O Hf O O O O O O Hf Hf Hf Hf O O Hf O O O Hf Hf O O O Hf O O O Hf Hf Hf O Hf O O O Hf Hf O O Hf O O O O O Hf Zr Mg Zr O O Mg Zr O O O O O O O Zr O Zr Zr O O O O", "tags": "0100101101011100000011111000011001011101100101010000111000100011111111112112211222121222121121121111222111121211222221222121222221211211121121111111111111111111111111", "positions_angstrom": [[6.141, 8.973, 7.395], [10.33, 6.685, 13.733], [9.391, 1.949, 9.155], [10.166, 5.298, 6.349], [1.028, 7.6, 9.874], [6.963, 2.756, 8.508], [8.33, 3.214, 9.296], [2.226, 9.674, 12.609], [1.742, 6.793, 5.577], [4.557, 9.886, 10.67], [8.683, 5.002, 6.955], [8.646, 0.364, 11.203], [8.732, 4.364, 12.101], [1.928, 7.44, 16.619], [5.403, 3.307, 6.55], [3.148, 7.397, 7.754], [1.824, 9.548, 8.078], [3.17, 6.574, 6.349], [3.683, 3.306, 8.528], [4.172, 9.455, 9.144], [4.222, 0.969, 10.728], [2.075, 9.085, 17.025], [5.96, 6.965, 15.078], [2.929, 3.86, 9.831], [6.111, 9.672, 11.084], [0.199, 6.823, 6.1], [8.494, 9.266, 6.671], [4.538, 7.1, 5.621], [6.724, 8.22, 5.1], [4.188, 4.478, 10.67], [2.339, 9.462, 14.187], [7.877, 6.436, 6.734], [0.592, 8.653, 8.665], [2.216, 2.702, 10.658], [10.077, 9.801, 9.149], [9.005, 0.418, 9.644], [2.179, 6.479, 10.386], [7.406, 9.544, 12.102], [7.638, 0.006, 8.909], [6.788, 8.344, 14.807], [3.286, 6.999, 17.584], [3.407, 5.007, 6.601], [8.854, 4.558, 8.529], [1.922, 5.104, 9.535], [5.357, 8.448, 6.038], [6.505, 9.59, 15.741], [4.016, 9.436, 6.38], [9.591, 5.508, 11.406], [8.147, 7.855, 5.889], [7.968, 3.675, 6.27], [6.979, 1.038, 6.562], [7.304, 10.127, 7.383], [3.98, 3.475, 13.99], [4.925, 5.772, 10.001], [7.647, 5.07, 13.198], [4.506, 4.257, 7.516], [0.11, 7.644, 7.501], [5.345, 5.358, 8.43], [6.505, 8.291, 13.169], [3.329, 9.028, 7.829], [9.567, 7.525, 5.121], [6.842, 2.643, 6.898], [8.036, 3.503, 10.873], [2.103, 0.788, 12.343], [3.546, 9.176, 11.756], [9.664, 7.254, 15.111], [3.732, 6.894, 10.141], [2.603, 6.619, 15.33], [6.061, 6.208, 11.044], [3.142, 1.766, 11.617], [1.778, 6.332, 11.927], [4.697, 4.976, 13.864], [10.292, 4.261, 23.852], [3.323, 10.041, 18.434], [3.663, 4.181, 16.811], [10.29, 10.952, 22.326], [5.04, 9.834, 22.039], [6.771, 5.866, 20.166], [4.895, 7.344, 19.596], [5.04, 7.112, 21.84], [5.041, 4.582, 22.03], [6.788, 4.262, 23.849], [5.0, 8.96, 18.18], [8.54, 9.837, 22.034], [4.888, 2.16, 19.809], [6.79, 5.7, 22.32], [10.293, 7.068, 23.792], [10.288, 1.818, 23.803], [6.063, 3.283, 18.62], [1.539, 9.832, 22.035], [0.069, 5.601, 20.03], [10.348, 0.885, 20.176], [1.539, 8.36, 23.423], [6.47, 0.726, 20.147], [1.034, 10.319, 15.46], [8.541, 4.587, 22.038], [2.008, 1.455, 15.83], [5.596, 6.329, 17.915], [3.32, 0.697, 20.181], [4.446, 5.902, 16.306], [5.048, 1.861, 21.842], [8.54, 7.114, 21.837], [3.287, 9.508, 23.854], [6.605, 8.438, 19.991], [3.366, 6.007, 20.205], [3.05, 8.552, 19.766], [7.03, 5.007, 18.306], [1.54, 3.113, 23.428], [10.213, 4.988, 18.058], [5.04, 8.361, 23.426], [1.598, 0.684, 18.336], [0.005, 8.35, 19.724], [10.292, 5.698, 22.32], [3.291, 7.065, 23.796], [1.545, 7.109, 21.838], [10.288, 9.509, 23.85], [3.29, 10.946, 22.325], [8.431, 7.625, 19.838], [6.789, 7.068, 23.794], [6.79, 9.51, 23.852], [8.541, 1.866, 21.842], [1.647, 2.11, 19.773], [1.542, 4.58, 22.034], [0.414, 8.02, 15.792], [3.291, 4.259, 23.851], [3.291, 5.698, 22.321], [8.539, 8.364, 23.422], [5.042, 3.114, 23.424], [3.293, 1.817, 23.795], [6.591, 10.112, 18.572], [1.536, 1.86, 21.845], [8.621, 6.32, 18.387], [8.918, 6.049, 15.835], [6.79, 10.952, 22.327], [6.058, 6.186, 13.029], [8.468, 8.357, 14.881], [7.694, 2.281, 15.194], [8.541, 3.114, 23.429], [4.738, 1.096, 17.977], [1.015, 3.403, 18.264], [6.795, 1.819, 23.803], [4.732, 2.511, 15.036], [9.879, 10.48, 16.751], [1.923, 3.3, 16.319], [8.254, 10.797, 15.493], [9.149, 1.347, 12.819], [10.323, 10.091, 18.722], [3.995, 2.69, 12.601], [0.154, 4.168, 15.88], [1.696, 5.722, 13.803], [1.691, 6.98, 19.704], [6.484, 4.464, 16.254], [7.302, 0.994, 17.238], [8.438, 9.302, 18.598], [9.377, 3.324, 13.173], [0.964, 6.521, 17.665], [8.496, 8.372, 11.702], [10.045, 0.506, 14.32], [10.209, 7.415, 11.824], [0.847, 9.024, 12.108], [8.646, 4.069, 15.339], [5.962, 2.47, 16.621], [3.259, 3.226, 19.84], [7.605, 10.556, 13.376], [2.436, 3.908, 14.345], [8.629, 3.872, 17.493]]}, "run_times": ["melt and quench of 2 cells with the learned potential PET-MAD, 64 runs (166 atoms): 2,265 to 5,915 s each on 4 vCPUs (AMD EPYC, Intel Xeon).", "r²SCAN relaxation, 128 runs (166 atoms): 116 to 1,186 s each on 16 vCPUs (AMD EPYC, Intel Xeon).", "HSE06 single point, 4 runs (166 atoms): 663 to 795 s each on 16 vCPUs (AMD EPYC, Intel Xeon)."]}